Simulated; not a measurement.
{"material": "amorphous SiO₂/largely crystalline HfO₂ with an oxide layer of 50% Gd and 50% Y", "family": "dipole layers between amorphous silica and largely crystalline hafnia", "design": {"dopant": "Y", "codopant": "Gd", "share": 50}, "added_cations_1e14_per_cm2": {"Gd": 3.63, "Y": 3.63}, "method": "Learned potentials made this structure. NEP89 quenched the two films, and PET-MAD relaxed them, and then, with every mass set to 25 u, melted the middle of the stack at 5000 K, held it at 3200 K for 4.5 ps, cooled it to 1400 K in 9 ps and then to 100 K, and relaxed it. r²SCAN in VASP at 420 eV (PAW, Γ point, dipole correction) then relaxed it for up to 12 steps, towards 0.12 eV/Å. Atoms tagged 0 stayed where the potentials put them, and those tagged 2 moved as one body. A threshold shift is the vacuum step of a blank, which is the same stack with a layer of HfO₂, less this stack's. The learned potential is poor for open 4f shells, so it melted Y in place of Gd, and only the DFT relaxation tells the two apart. There Gd is trivalent, with its 4f electrons held in the core, so their levels are left out of the gap. Our DFT code has no PAW file of Eu, Gd or Yb with 4f in the core, so VASP calculated these cells. The undoped ones are our DFT code's.", "check_against_measurements": "This method missed its check: for six elements, differences between mean shifts were 0.32 V off, where 0.25 was allowed and predicting no change gives 0.44. That supports a large change's direction, and not its size. The other quantities are unchecked. Measured with Gd alone, in other stacks: about −0.35 V from a cap of unknown dose, though +0.11 V without the gate's silicon overlayer (Caraveo-Frescas et al., Applied Physics Letters, 2012). Measured with Y alone, in other stacks: −0.14 V for 0.1 nm of its oxide, and −0.22 V for 0.7 nm (Zheng et al., IEEE Transactions on Electron Devices, 2022).", "limits": "There is no silicon channel, gate metal or fixed charge, and the layer was put at the interface by hand. The potentials have no explicit long-range electrostatics. PET-MAD's energies favour large dipoles more than r²SCAN's do, so it probably exaggerates differences between layers. The slab's free faces can set its gap. The melt's height is fixed by an assumed volume for each oxide, which the added thickness mostly repeats.", "note": "This is one small glass. Its step scatters from glass to glass by 0.6 to 1.2 V, depending on the layer, so only the mean of many is a prediction. A state's shares are of its weight inside VASP's PAW spheres, and another division would give other shares.", "zero_of_the_shifts": "The blank only adds HfO₂ to HfO₂, which should shift nothing, yet its vacuum step lies 0.26 ± 0.05 V from that of the stack with no layer, for an unknown cause. So the zero of these shifts is unsure by about that much, and those from the blank were mostly more negative than the measured ones.", "threshold_shift_of_all_cells_V": {"mean": -0.5, "standard_error": 0.072, "cells": 128, "mean_from_the_stack_with_no_layer": -0.236}, "r2SCAN": {"vacuum_step_hafnia_less_silica_eV": -1.209, "slab_gap_eV": 3.282, "highest_filled_state_shares": {"Si": 0.0, "O": 0.8, "Hf": 0.0, "Y": 0.15, "Gd": 0.04}, "lowest_empty_state_shares": {"Si": 0.0, "O": 0.19, "Hf": 0.67, "Y": 0.03, "Gd": 0.1}, "threshold_shift_V": -0.656, "largest_force_left_eV_per_angstrom": 0.069, "dopants": {"Gd": {"effective_coordination_number": 4.61, "oxygen_bond_angstrom": 2.252, "share_of_its_oxygens_on_Si": 0.62, "share_of_its_oxygens_on_Hf": 0.31}, "Y": {"effective_coordination_number": 5.29, "oxygen_bond_angstrom": 2.264, "share_of_its_oxygens_on_Si": 0.62, "share_of_its_oxygens_on_Hf": 0.43}}, "Si_O_Si_bridges": 38, "oxygens_on_one_Si": 20, "O_O_bonds": 0}, "structure_from_the_learned_potentials": {"cell_angstrom": [10.5, 10.5, 29.0], "elements": "Si O O O O Si O Si O O O O O O O O Si O O O O Si Si O Si Si Si Si O O O O O O O O O Si O O O Si Si O O O Si O Si Si Si Si O O Si O O O O O O O Si Si O O Si Si O Si O O O O O O O Hf O O O O O O Hf Hf Hf Hf Hf Hf Hf O O Hf Hf Hf Hf Hf Hf Hf Hf Hf Hf O O O O O Hf O O O Hf O O Hf O O O O O O O O O O O O O Hf O O Hf O O O O O Hf O O O O O Y O O Gd O O Gd Y O O Gd O O Y Gd O Y O O O", "tags": "00000110011001011111111110001000100000011011111001110100100101001111111022111212111212111222212111111221221221112122111222122212221122221112211211111111111111111111", "positions_angstrom": [[9.438, 1.567, 7.212], [3.667, 6.087, 7.371], [10.252, 8.343, 5.591], [7.912, 2.169, 7.364], [0.241, 3.894, 8.493], [1.706, 9.411, 13.811], [8.26, 9.641, 12.542], [0.986, 3.529, 7.119], [6.335, 0.138, 7.126], [5.375, 7.037, 11.621], [6.515, 4.714, 10.707], [3.45, 8.221, 8.894], [4.907, 9.695, 5.234], [1.442, 2.228, 10.506], [9.073, 8.654, 8.091], [3.423, 2.328, 12.299], [0.917, 4.727, 13.804], [4.838, 0.031, 12.527], [9.795, 4.942, 10.952], [1.742, 9.931, 15.405], [4.238, 8.672, 15.289], [6.25, 6.297, 10.472], [9.641, 10.452, 12.563], [2.349, 4.973, 14.493], [9.604, 4.705, 9.31], [6.342, 1.71, 7.481], [2.511, 9.424, 8.304], [1.383, 8.343, 5.795], [10.255, 0.264, 11.091], [2.467, 2.821, 7.242], [5.47, 8.047, 7.175], [5.261, 2.635, 6.665], [9.609, 1.247, 13.541], [9.355, 0.16, 6.431], [1.267, 4.969, 6.445], [10.402, 2.577, 6.356], [9.43, 6.233, 8.831], [3.481, 10.419, 5.646], [10.253, 1.352, 8.606], [1.76, 10.307, 9.421], [5.395, 6.314, 9.123], [2.72, 5.62, 6.125], [7.218, 10.223, 16.915], [8.244, 3.915, 9.09], [6.121, 2.304, 9.045], [8.439, 9.93, 15.894], [2.188, 3.169, 11.643], [7.583, 8.795, 5.846], [6.082, 9.27, 6.311], [7.071, 3.259, 10.025], [3.644, 0.942, 13.092], [8.981, 7.632, 9.41], [2.229, 6.995, 5.361], [0.034, 9.364, 13.556], [9.071, 9.065, 6.502], [2.196, 9.582, 5.076], [2.757, 4.605, 11.263], [1.453, 8.596, 7.401], [3.56, 4.339, 5.458], [7.483, 7.444, 10.132], [3.37, 10.364, 7.286], [10.022, 7.679, 10.719], [4.518, 7.212, 8.183], [3.714, 2.834, 6.145], [8.761, 6.62, 12.805], [2.407, 8.087, 13.344], [9.966, 6.395, 11.794], [5.305, 7.499, 15.051], [0.987, 3.406, 12.788], [0.67, 0.935, 9.906], [6.56, 8.146, 14.248], [3.457, 1.497, 5.215], [0.322, 9.821, 21.898], [3.826, 2.047, 22.106], [8.993, 8.688, 20.084], [2.189, 0.179, 12.924], [5.562, 0.67, 19.722], [7.325, 0.575, 23.486], [2.121, 3.406, 20.303], [7.321, 9.821, 21.899], [5.536, 3.477, 20.138], [5.456, 5.972, 19.964], [2.12, 5.975, 20.122], [5.573, 6.982, 23.917], [7.332, 4.884, 19.828], [3.824, 0.574, 23.485], [3.751, 10.352, 16.134], [7.328, 10.098, 19.824], [2.064, 7.402, 18.678], [2.073, 8.412, 22.382], [9.074, 3.166, 22.402], [9.072, 4.54, 23.871], [2.074, 1.725, 23.922], [9.23, 7.269, 18.296], [5.573, 8.412, 22.382], [0.282, 10.045, 19.73], [2.015, 2.188, 18.667], [9.181, 2.275, 18.537], [5.519, 7.367, 18.488], [3.818, 4.764, 19.783], [3.854, 10.107, 19.749], [7.322, 5.832, 23.496], [3.822, 5.832, 23.496], [3.758, 8.788, 18.174], [9.072, 6.981, 23.917], [5.572, 9.786, 23.849], [7.096, 8.966, 17.998], [2.071, 4.54, 23.871], [5.574, 3.164, 22.403], [2.068, 0.689, 20.026], [5.587, 8.676, 20.19], [3.691, 6.192, 18.094], [0.323, 5.831, 23.495], [7.598, 0.881, 18.032], [3.821, 4.572, 21.917], [0.324, 0.575, 23.485], [0.384, 0.924, 18.024], [3.508, 0.926, 17.893], [8.904, 6.846, 16.337], [0.322, 4.573, 21.915], [5.573, 4.54, 23.87], [7.324, 4.574, 21.916], [2.072, 8.676, 20.246], [0.323, 2.05, 22.106], [9.076, 9.784, 23.85], [2.072, 6.981, 23.915], [3.797, 1.198, 14.708], [3.823, 7.296, 22.1], [0.322, 7.295, 22.098], [9.073, 8.411, 22.382], [7.324, 6.423, 18.467], [9.171, 5.948, 19.933], [2.075, 3.164, 22.402], [9.074, 1.724, 23.924], [7.323, 7.295, 22.099], [7.325, 2.05, 22.108], [9.18, 2.431, 16.468], [7.435, 3.827, 14.142], [0.357, 4.847, 19.836], [5.576, 1.724, 23.924], [2.074, 9.787, 23.85], [0.488, 6.179, 18.194], [0.38, 8.679, 18.234], [3.818, 9.82, 21.897], [5.593, 2.354, 18.048], [0.794, 6.055, 12.72], [10.053, 4.51, 14.582], [6.243, 9.027, 12.234], [9.122, 3.454, 20.298], [5.775, 0.228, 16.442], [10.193, 0.77, 15.674], [4.107, 4.97, 16.098], [7.598, 3.606, 18.291], [4.67, 6.224, 14.296], [8.063, 4.372, 15.975], [5.747, 3.786, 16.45], [7.695, 2.422, 11.216], [8.862, 3.291, 12.825], [8.729, 7.959, 14.503], [9.108, 0.733, 19.981], [3.266, 6.251, 12.623], [0.407, 3.447, 18.38], [5.651, 6.842, 16.489], [3.515, 3.541, 18.113]]}, "structure_after_r2SCAN": {"cell_angstrom": [10.5, 10.5, 29.0], "elements": "Si O O O O Si O Si O O O O O O O O Si O O O O Si Si O Si Si Si Si O O O O O O O O O Si O O O Si Si O O O Si O Si Si Si Si O O Si O O O O O O O Si Si O O Si Si O Si O O O O O O O Hf O O O O O O Hf Hf Hf Hf Hf Hf Hf O O Hf Hf Hf Hf Hf Hf Hf Hf Hf Hf O O O O O Hf O O O Hf O O Hf O O O O O O O O O O O O O Hf O O Hf O O O O O Hf O O O O O Y O O Gd O O Gd Y O O Gd O O Y Gd O Y O O O", "tags": "00000110011001011111111110001000100000011011111001110100100101001111111022111212111212111222212111111221221221112122111222122212221122221112211211111111111111111111", "positions_angstrom": [[9.438, 1.567, 7.212], [3.667, 6.087, 7.371], [10.252, 8.343, 5.591], [7.912, 2.169, 7.364], [0.241, 3.894, 8.493], [1.858, 9.458, 13.655], [8.389, 9.644, 12.435], [0.986, 3.529, 7.119], [6.335, 0.138, 7.126], [5.4, 7.056, 11.551], [6.539, 4.713, 10.687], [3.45, 8.221, 8.894], [4.907, 9.695, 5.234], [1.541, 2.266, 10.394], [9.073, 8.654, 8.091], [3.552, 2.402, 12.16], [1.036, 4.726, 13.697], [4.956, 0.104, 12.346], [9.869, 4.914, 10.903], [1.959, 9.927, 15.252], [4.436, 8.69, 15.099], [6.286, 6.292, 10.436], [9.733, 10.501, 12.48], [2.468, 4.972, 14.38], [9.6, 4.703, 9.279], [6.342, 1.71, 7.481], [2.511, 9.424, 8.304], [1.383, 8.343, 5.795], [10.329, 0.31, 11.023], [2.467, 2.821, 7.242], [5.47, 8.047, 7.175], [5.261, 2.635, 6.665], [9.682, 1.311, 13.423], [9.355, 0.16, 6.431], [1.267, 4.969, 6.445], [10.402, 2.577, 6.356], [9.43, 6.233, 8.831], [3.481, 10.419, 5.646], [10.253, 1.352, 8.606], [1.796, 10.32, 9.41], [5.438, 6.315, 9.084], [2.72, 5.62, 6.125], [7.386, 10.253, 16.721], [8.231, 3.938, 9.05], [6.121, 2.29, 9.044], [8.61, 9.962, 15.711], [2.293, 3.212, 11.513], [7.583, 8.795, 5.846], [6.082, 9.27, 6.311], [7.084, 3.255, 10.002], [3.775, 1.007, 12.941], [9.013, 7.642, 9.398], [2.229, 6.995, 5.361], [0.175, 9.452, 13.457], [9.071, 9.065, 6.502], [2.196, 9.582, 5.076], [2.821, 4.658, 11.108], [1.453, 8.596, 7.401], [3.56, 4.339, 5.458], [7.512, 7.462, 10.117], [3.37, 10.364, 7.286], [10.091, 7.679, 10.67], [4.518, 7.212, 8.183], [3.714, 2.834, 6.145], [8.823, 6.557, 12.701], [2.522, 8.127, 13.157], [10.052, 6.374, 11.718], [5.472, 7.486, 14.872], [1.112, 3.413, 12.681], [0.734, 0.976, 9.858], [6.718, 8.117, 14.051], [3.457, 1.497, 5.215], [0.54, 9.825, 21.658], [4.044, 2.051, 21.866], [9.194, 8.685, 19.857], [2.318, 0.241, 12.775], [5.768, 0.656, 19.525], [7.543, 0.579, 23.247], [2.334, 3.404, 20.085], [7.539, 9.825, 21.66], [5.731, 3.482, 19.929], [5.659, 5.966, 19.738], [2.337, 5.97, 19.904], [5.791, 6.986, 23.678], [7.528, 4.902, 19.617], [4.042, 0.577, 23.245], [3.94, 10.344, 15.968], [7.531, 10.102, 19.61], [2.279, 7.396, 18.471], [2.291, 8.416, 22.142], [9.292, 3.169, 22.162], [9.29, 4.543, 23.631], [2.292, 1.729, 23.682], [9.459, 7.269, 18.132], [5.792, 8.416, 22.142], [0.492, 10.054, 19.514], [2.218, 2.182, 18.473], [9.382, 2.281, 18.349], [5.736, 7.37, 18.28], [4.028, 4.766, 19.564], [4.061, 10.107, 19.53], [7.54, 5.836, 23.257], [4.041, 5.836, 23.256], [3.976, 8.799, 17.95], [9.29, 6.985, 23.677], [5.79, 9.79, 23.609], [7.249, 8.991, 17.793], [2.289, 4.543, 23.631], [5.792, 3.168, 22.163], [2.273, 0.685, 19.823], [5.796, 8.667, 19.973], [3.902, 6.202, 17.894], [0.541, 5.835, 23.255], [7.794, 0.893, 17.844], [4.039, 4.576, 21.677], [0.542, 0.579, 23.245], [0.584, 0.925, 17.851], [3.711, 0.925, 17.715], [9.108, 6.877, 16.204], [0.54, 4.577, 21.676], [5.791, 4.544, 23.631], [7.542, 4.578, 21.676], [2.305, 8.674, 20.02], [0.542, 2.054, 21.867], [9.294, 9.788, 23.61], [2.29, 6.985, 23.676], [3.938, 1.217, 14.561], [4.041, 7.299, 21.86], [0.54, 7.299, 21.859], [9.292, 8.415, 22.142], [7.539, 6.443, 18.285], [9.389, 5.925, 19.712], [2.293, 3.168, 22.162], [9.292, 1.728, 23.684], [7.541, 7.299, 21.859], [7.543, 2.054, 21.868], [9.354, 2.462, 16.314], [7.507, 3.911, 14.033], [0.578, 4.84, 19.61], [5.794, 1.728, 23.684], [2.292, 9.79, 23.611], [0.711, 6.179, 17.998], [0.597, 8.676, 18.043], [4.036, 9.824, 21.657], [5.792, 2.346, 17.858], [0.888, 6.068, 12.633], [10.176, 4.526, 14.477], [6.351, 9.07, 12.058], [9.36, 3.45, 20.084], [5.95, 0.269, 16.244], [10.386, 0.795, 15.509], [4.245, 4.944, 15.935], [7.792, 3.6, 18.13], [4.779, 6.223, 14.153], [8.2, 4.462, 15.874], [5.918, 3.827, 16.33], [7.762, 2.418, 11.16], [8.919, 3.343, 12.741], [8.901, 7.978, 14.354], [9.312, 0.719, 19.772], [3.366, 6.274, 12.488], [0.621, 3.438, 18.169], [5.884, 6.849, 16.298], [3.69, 3.544, 17.909]]}, "run_times": ["melt and quench of 2 cells with the learned potential PET-MAD, 64 runs (164 atoms): 1,919 to 4,267 s each on 4 vCPUs (AMD EPYC, Intel Xeon).", "r²SCAN relaxation in VASP, 128 runs (164 atoms): 941 to 3,904 s each on 16 vCPUs (AMD EPYC, Intel Xeon).", "HSE06 single point in VASP, 4 runs (164 atoms): 1,253 to 2,311 s each on 16 vCPUs (AMD EPYC, Intel Xeon)."]}